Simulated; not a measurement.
{"step": "Mo(C6H6)* + O* → Mo(cyclo[CCHCHCHCHCH])* + OH*", "abbreviations": {"C6H6": "benzene, C6H6"}, "face": "Mo(110)", "about": "Part of a network of reactions for the thermal atomic layer deposition of Mo on itself. The slab was cut from the crystal at rev-vdW-DF2's lattice (a = 3.149 Å), and is 6.7 Å thick, with its lowest 50% of atoms held. In rev-vdW-DF2's tests of this slab with Cl, CO and an adatom, a finer k-mesh than the energies' moved an energy of adsorption by up to 0.03 eV (1.5%), a wider cell (where the site was the same) by 0.02 eV (0.8%), and more held layers by 0.02 eV (0.9%), where the percentages are of those energies' mean size. ", "method": "Plane-wave PAW DFT in our DFT code. rev-vdW-DF2 made the structures and vibrations, from starts that learned potentials proposed, and r²SCAN+rVV10, optB88-vdW and RPBE are single points on those structures. optB88-vdW is close kin to rev-vdW-DF2, so their agreement shows little, and RPBE has no dispersion, so it binds large fragments too weakly. A star marks what is adsorbed. Each fragment is alone in its cell on a clean face, where a film that grows is crowded and rough. Energies are electronic, with no zero-point energy unless they say so. The slab is Mo64, with its lowest 32 atoms held, in a cell of 1.12 nm² by 25 Å, with a dipole correction. Its k-mesh is 2×2 shifted for structures and 3×3 for energies, which are extrapolated from a Gaussian smearing of 0.2 eV. Each energy had a search for lower electronic states. rev-vdW-DF2's also tested for a magnet, and the other methods have spin only where it found one. Wavenumbers are with the slab held still, so by the reduced mass the stretch of a bond to one of its atoms is too low, by up to about half where that atom is much the lighter. Reactants and products are each at their lowest found, and apart, from runs that aren't among those timed here. Atoms count as bonded within 1.22 times the sum of their covalent radii plus 0.1 Å, and hollows of different stacking aren't told apart.", "search": "The learned potential PET-MAD began 18 scans and 40 guesses with the bonds half made, and refined the lowest, which it also tried at 24 other places. Another learned potential climbed from 32 copies of the lowest tops. A second search began from a low pose of Mo(C6H6)* that DFT had relaxed. DFT tried 5 of the lowest paths, and a lower one may exist. Moves between sites and conformers are taken to be faster than the step. One calculator jumped between all these structures, which is the likely cause of any warning on its trajectory's energy.", "known_errors": ["Against 15 barriers of small molecules on Ru, Rh, Ir and NiAl, derived from measurements (three are those of functionals that match molecular beams, one of them RPBE), the mean absolute error was 0.41 eV (46% of the mean size) in rev-vdW-DF2, 0.50 (55%) in r²SCAN+rVV10, 0.35 (39%) in optB88-vdW and 0.16 (18%) in RPBE. On average rev-vdW-DF2 put the 7 from the gas 0.56 eV (77%) too low, the 5 splittings on the surface 0.29 eV (31%) too low and the 3 recombinations 0.28 eV (22%) too high. In rev-vdW-DF2, 29 differences between them of over 0.2 eV (0.87 on average) were 58% off, and 86% had the right sign. So rev-vdW-DF2 missed our pass mark (0.2 eV and 25%, with differences under 50% off and 85% right in sign). RPBE met it. Trends between faces are barely tested. No measured case had a halogen, a precursor or a large ligand, or was on Mo or a silicide.", "In all 26 whole reactions that were checked against tabulated enthalpies (of metal halides, carbonyls and RuO₄), all four methods put the way from the gaseous precursor to the film too far uphill, by a mean 1.6 to 1.9 eV a molecule (47% to 57% of the mean size). Their spread doesn't show this error, and how it's shared among the steps is unknown.", "A random 162 steps were searched again on PET-MAD alone, about three times as hard and from another seed. In rev-vdW-DF2 its top was over 0.1 eV lower (about 14% of a typical barrier) in 24, and that much higher in 11. Only 10 of the lower ones were converged saddles that lead to the products, and those were at most 0.5 eV lower.", "As a test of the program alone, VASP made r²SCAN+rVV10 single points on the same structures for 1099 steps of smaller fragments without spin. Its barriers differed from our DFT code's by a mean 0.004 eV (0.6% of their mean size), and by at most 0.03."], "outcome": "The top is a saddle that was converged on DFT's forces, with a negative curvature along its mode. DFT relaxations from its two sides gave the structures before and after it. Those could stop at 0.05 eV/Å, so either may be a shelf and no true minimum.", "top_above_the_reactants_eV": {"rev-vdW-DF2": 1.51, "r²SCAN+rVV10": 1.55, "optB88-vdW": 1.59, "RPBE": 1.61, "range": "0.10 eV, 6% of their mean size (0.08 eV without RPBE)"}, "reaction_energy_eV": {"rev-vdW-DF2": 0.73, "r²SCAN+rVV10": 0.72, "optB88-vdW": 0.75, "RPBE": 0.74, "range": "0.03 eV, 4% of their mean size (0.03 eV without RPBE)", "signs": "agree"}, "rates": {"about": "By transition-state theory, at kT/h over the highest in free energy of the top and the two sides, with no tunnelling, diffusion or count of equivalent paths. Where two fragments meet, a constant is per site, and is to be multiplied by both coverages. The adsorbate's atoms vibrate harmonically on a rigid slab, with imaginary modes and those under 50 cm⁻¹ raised to that, which understates the entropy of what is loosely bound.", "°C": [200, 300, 400], "forward": {"rev-vdW-DF2_zero_point_change_to_the_top_eV": -0.12, "rev-vdW-DF2_prefactor_over_the_top_at_300_°C_per_s": "4.3e+12", "log10_rate_constant_per_s": {"rev-vdW-DF2": [-2.3, 0.4, 2.2], "r²SCAN+rVV10": [-2.7, 0.0, 1.9], "optB88-vdW": [-3.0, -0.3, 1.7], "RPBE": [-3.3, -0.5, 1.5], "range": [1.0, 0.9, 0.7], "range_without_RPBE": [0.7, 0.7, 0.5]}}, "backward": {"rev-vdW-DF2_zero_point_change_to_the_top_eV": -0.12, "rev-vdW-DF2_prefactor_over_the_top_at_300_°C_per_s": "3.2e+12", "log10_rate_constant_per_s": {"rev-vdW-DF2": [5.5, 6.7, 7.6], "r²SCAN+rVV10": [4.9, 6.3, 7.2], "optB88-vdW": [4.9, 6.2, 7.2], "RPBE": [4.6, 5.9, 6.9], "range": [0.9, 0.8, 0.7], "range_without_RPBE": [0.6, 0.5, 0.4]}}}, "in_rev-vdW-DF2": {"apart": {"Mo(C6H6)*": "Mo to 4 Mo; C to 1 Mo (×3); C to 3 Mo; C to 2 Mo (×2)", "O*": "O to 3 Mo", "Mo(cyclo[CCHCHCHCHCH])*": "Mo to 4 Mo; C to 1 Mo (×3); C to 2 Mo (×2); C to 3 Mo", "OH*": "O to 3 Mo"}, "along_the_path": {"before": {"eV_against_the_top_on_the_structures_mesh": -1.47, "parting_C4–H5_Å": 1.1, "forming_H5–O14_Å": 2.5, "bonded": "Mo to 4 Mo; C to 1 Mo (×3); C to 2 Mo (×3); O to 3 Mo"}, "top": {"eV_against_the_top_on_the_structures_mesh": 0.0, "parting_C4–H5_Å": 1.56, "forming_H5–O14_Å": 1.17, "bonded": "Mo to 4 Mo; C to 1 Mo (×3); C to 3 Mo; H to 1 Mo; C to 2 Mo (×2); O to 3 Mo"}, "after": {"eV_against_the_top_on_the_structures_mesh": -0.32, "parting_C4–H5_Å": 2.91, "forming_H5–O14_Å": 0.97, "bonded": "Mo to 4 Mo; C to 1 Mo (×3); C to 3 Mo; C to 2 Mo (×2); O to 3 Mo"}}, "at_the_top": {"bonds_to_the_slab_Å": {"Mo1–Mo(s)": [2.39, 2.4, 2.73, 2.94], "C2–Mo(s)": [2.21], "C4–Mo(s)": [2.25, 2.5, 2.64], "H5–Mo(s)": [2.04], "C6–Mo(s)": [2.19], "C8–Mo(s)": [2.52, 2.65], "C10–Mo(s)": [2.21], "C12–Mo(s)": [2.5, 2.65], "O14–Mo(s)": [2.1, 2.12, 2.26]}, "own_bonds_Å": {"C2–C4": 1.47, "C4–C6": 1.46, "C6–C8": 1.43, "Mo1–C10": 2.5, "C8–C10": 1.47, "Mo1–H11": 2.13, "C2–C12": 1.44, "C10–C12": 1.47, "H5–O14": 1.17}, "bader_charge_e": -1.99, "bader_charges_e": {"Mo1": 0.04, "C2": -0.18, "C4": -0.49, "C6": -0.19, "C8": -0.17, "C10": -0.25, "C12": -0.18, "O14": -1.13}, "work_function_eV": {"clean": 4.84, "with_it": 4.06}, "d_band_centre_of_the_bonded_atoms_when_clean_eV": -0.21, "largest_move_of_a_slab_atom_Å": 0.19, "wavenumbers_cm-1": "1126i 113 119 133 181 207 226 228 258 315 324 397 485 502 511 550 567 613 649 691 821 836 857 906 924 929 1036 1053 1089 1158 1181 1245 1281 1301 1315 1370 1477 2571 3012 3015 3040 3043", "structure_Å": "Mo1 0.00 0.00 1.85; C2 -4.50 1.79 2.21; H3 -5.44 1.48 2.66; C4 -4.26 3.20 1.86; H5 -4.93 4.60 1.92; C6 -2.95 3.75 2.23; H7 -2.85 4.76 2.62; C8 -1.82 2.86 2.29; H9 -0.87 3.27 2.66; C10 -1.99 1.41 2.38; H11 -1.38 0.92 3.20; C12 -3.37 0.90 2.27; H13 -3.53 -0.12 2.66; O14 -5.03 5.65 1.42; Mo(s) -0.83 -1.32 0.04; Mo(s) -1.77 1.25 0.19; Mo(s) 1.89 -1.37 0.06; Mo(s) 0.98 1.24 0.05; Mo(s) -4.47 1.28 0.06; Mo(s) -2.60 3.75 0.07; Mo(s) -5.48 3.86 0.10; Mo(s) -3.54 6.37 0.09; Mo(s) -6.39 6.47 0.04"}}, "doubts": ["Some of these results are doubtful; see the notes after them."], "notes_on_the_results": {"doubts": ["Mo(C6H6)* has a ring that lies on the slab, and holds its Mo by only one carbon, so it's well on the way to splitting.", "Mo(cyclo[CCHCHCHCHCH])* has a ring that lies on the slab, and holds its Mo by only one carbon, so it's well on the way to splitting."]}, "run_times": ["a search for a fragment's poses with the learned potential PET-MAD (77 atoms): 190 s on 16 vCPUs (AMD EPYC).", "a search for a step's saddles with the learned potential PET-MAD, 2 runs (78 atoms): 460 to 510 s each on 16 vCPUs (AMD EPYC, Intel Xeon).", "rev-vdW-DF2 search for a saddle and its ends in our DFT code, with the learned potential PET-MAD choosing the steps, 3 runs (78 atoms): 578 to 1,219 s each on 16 vCPUs (AMD EPYC, Intel Xeon).", "rev-vdW-DF2 relaxation of a slab in our DFT code (64 atoms): 29 s on 16 vCPUs (AMD EPYC).", "rev-vdW-DF2 single point on a slab in our DFT code, with a search for lower electronic states, 3 runs (64 to 78 atoms): 20 to 297 s each on 16 vCPUs (AMD EPYC).", "r²SCAN+rVV10 single point on a slab in our DFT code, with a search for lower electronic states, 2 runs (64 to 78 atoms): 166 to 659 s each on 16 vCPUs (AMD EPYC, Intel Xeon).", "optB88-vdW single point on a slab in our DFT code, with a search for lower electronic states, 2 runs (64 to 78 atoms): 41 to 68 s each on 16 vCPUs (AMD EPYC).", "RPBE single point on a slab in our DFT code, with a search for lower electronic states, 2 runs (64 to 78 atoms): 45 to 54 s each on 16 vCPUs (AMD EPYC).", "searches for saddles and their ends with a learned potential, and not DFT (78 atoms): 17 s on one shared H100.", "rev-vdW-DF2 force constants of an adsorbate by finite differences in our DFT code, 3 runs (78 atoms): 512 to 1,495 s each on 16 vCPUs (AMD EPYC, Intel Xeon)."]}